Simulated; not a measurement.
{"formula": "Sr3Mg11", "space_group": "Immm", "property": "relaxed structure and formation energy", "method": {"name": "r²SCAN", "program": "dft", "known_error": "On alloys and other crystals with few anions or none in our tests, it missed measured formation enthalpies by 0.05 eV per atom and volumes by 1.5% on average. Its competing phases and elements may have used any of our builds. Put on one zero, their energies agreed within 0.13 meV per atom in nine of ten, but about one magnetic run in fifty ended in another state."}, "notes": ["A learned potential took the relaxation's first steps, and DFT finished it. No distortion of lower symmetry was looked for, except any that an order of spins or orbitals brings, so the crystal may be unstable against one.", "The hull is built from a list of measured and predicted phases of these elements, in the same method. Most of those were relaxed by a learned potential and then loosely by DFT, which in a few left the potential's cell as it was.", "The states at the Fermi level are averaged over about 0.1 eV.", "A label such as Sr1 counts that element's sites, in the structure's order.", "The formation energy is relative to fcc Sr (ferromagnetic in r²SCAN, unlike the real metal; the moments lower that metal by about 8 meV per Sr atom) and hcp Mg.", "Our list of phases has no other structure of this formula, so none was compared."], "values": {"formation_energy_eV_per_atom": -0.022, "energy_above_hull_meV_per_atom": 61, "cohesive_energy_eV_per_atom": 1.75, "band_gap_eV": 0.0, "states_at_fermi_level_per_eV_per_atom": 0.55, "unenhanced_sommerfeld_coefficient_mJ_per_K2_per_mol_of_atoms": 1.29, "density_g_per_cm3": 2.15, "volume_Å3_per_atom": 29.31, "magnetic_order": "none", "dimensions_of_bonding": 3, "is_polar": false, "nearest_neighbours_Å": {"Mg–Mg": 2.96, "Sr–Mg": 3.58}, "neighbours": {"Sr1": "16 Mg (4 at 3.59, 8 at 3.96 and 4 at 4.21 Å) and 2 Sr at 4.50 Å", "Sr2": "16 Mg at 3.58 to 4.04 Å and 1 Sr at 4.50 Å", "Mg1": "8 Mg (4 at 2.96 and 4 at 3.21 Å) and 4 Sr at 4.04 Å", "Mg2": "8 Mg (2 at 3.12, 2 at 3.21 and 4 at 3.26 Å) and 4 Sr (2 at 3.64 and 2 at 4.21 Å) [1 more Mg at 3.80 Å]", "Mg3": "6 Mg at 2.96 to 3.26 Å and 4 Sr (3 at 3.59 and 1 at 3.93 Å) [1 more Mg at 3.92 Å]", "Mg4": "5 Mg at 3.03 to 3.15 Å and 5 Sr (2 at 3.58, 1 at 3.72 and 2 at 3.96 Å)"}, "lowest_mixture_of_other_formulas": [{"formula": "Sr6Mg23", "space_group": "Fm-3m", "share_of_atoms": 0.942, "formation_energy_eV_per_atom": -0.082, "structure_is_from": "the Materials Project"}, {"formula": "SrMg2", "space_group": "P6_3/mmc", "share_of_atoms": 0.058, "formation_energy_eV_per_atom": -0.111, "structure_is_from": "the Materials Project"}], "energy_above_that_mixture_meV_per_atom": 61}, "structure": {"cell": {"a": 5.167, "b": 10.448, "c": 15.203}, "sites": [["Sr", "2a", 0, 0, 0], ["Sr", "4i", 0, 0, 0.2958], ["Mg", "2d", 0.5, 0, 0.5], ["Mg", "4h", 0, 0.1819, 0.5], ["Mg", "8l", 0, 0.2875, 0.1288], ["Mg", "8l", 0, 0.352, 0.3312]], "relaxed_in": "r²SCAN", "before_relaxation": {"source": "a calculated one from the Alexandria database", "space_group": "Immm", "cell": {"a": 5.126, "b": 10.559, "c": 15.232}, "sites": [["Sr", "2a", 0, 0, 0], ["Sr", "4i", 0, 0, 0.2968], ["Mg", "2d", 0.5, 0, 0.5], ["Mg", "4h", 0, 0.1849, 0.5], ["Mg", "8l", 0, 0.2877, 0.1289], ["Mg", "8l", 0, 0.3527, 0.3316]]}}, "notes_on_the_results": {"notes": ["No moments survive from a start with parallel spins."]}, "run_times": {"relaxation_and_ground_state": ["The learned potential PET-MAD, first guess at the structure, which DFT may not use (14 atoms): 17 s on 4 vCPUs (AMD EPYC).", "r²SCAN single point, 2 runs (14 atoms): 13 s (96 k-points, light settings) and 33 s (45 k-points, spin-polarised) on 4 vCPUs (AMD EPYC).", "r²SCAN single point, 2 runs (14 atoms): 6 s (96 k-points, spin-polarised, light settings) and 13 s (288 k-points) on 16 vCPUs (AMD EPYC).", "r²SCAN relaxation (14 atoms, 96 k-points, 6 steps): 16 s on 16 vCPUs (AMD EPYC).", "r²SCAN single point with band energies (14 atoms, 135 k-points, bands at 116 k-points): 15 s on 16 vCPUs (AMD EPYC).", "Together these used 18 vCPU-minutes."]}}